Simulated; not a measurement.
{"formula": "TaNi3", "space_group": "P2_1/m", "property": "relaxed structure and ground state", "method": {"name": "optB86b-vdW", "program": "VASP 6.6.1", "in_general": "The crystal is relaxed with density functional theory in VASP, a plane-wave PAW code, using optB86b-vdW, a nonlocal van der Waals functional, with spin. DFT starts from a learned potential's guess (PET-MAD or PET-OMat) where that lies near the starting structure, and from the starting structure too where the guess goes far. A few collinear magnetic orders are tried wherever a moment survives, and the relaxation keeps the starting symmetry unless such an order lowers it. All this is at 0 K, for perfectly ordered crystals, without zero-point energy, spin–orbit coupling or a Hubbard U. VASP gives the energies, forces and stresses, and our own optimiser moves the atoms and the cell, with the stress corrected for the finite cutoff."}, "values": {"volume_Å3_per_atom": 12.11, "density_g_per_cm3": 12.24, "formation_energy_eV_per_atom": -0.381, "band_gap_eV": 0.0, "magnetic_order": "none"}, "structure": {"cell": {"a": 4.512, "b": 5.089, "c": 8.588, "beta": 100.8}, "sites": [["Ta", "2e", 0.1127, 0.25, 0.3779], ["Ta", "2e", 0.29, 0.25, 0.8727], ["Ni", "2e", 0.7011, 0.25, 0.1266], ["Ni", "2e", 0.8675, 0.25, 0.6242], ["Ni", "4f", 0.2052, 0.0013, 0.1232], ["Ni", "4f", 0.3857, 0.5023, 0.6266]], "relaxed_in": "optB86b-vdW", "starting_structure": "a calculated one from the Materials Project", "before_relaxation": {"space_group": "P2_1/m", "cell": {"a": 4.5, "b": 5.078, "c": 8.564, "beta": 100.88}, "sites": [["Ta", "2e", 0.1125, 0.25, 0.3782], ["Ta", "2e", 0.2895, 0.25, 0.8725], ["Ni", "2e", 0.7021, 0.25, 0.1266], ["Ni", "2e", 0.8658, 0.25, 0.6238], ["Ni", "4f", 0.2058, 0.0013, 0.1232], ["Ni", "4f", 0.3859, 0.5026, 0.6267]]}}, "notes_on_the_results": {"notes": ["Relaxed TaNi₃: space group P2_1/m, 16 atoms in the primitive cell, 12.11 Å³ per atom, 12.24 g/cm³", "Neighbours: Ta1 has 12 Ni at 2.55 to 2.63 Å [anticuboctahedron]. Ta2 has 12 Ni at 2.55 to 2.61 Å [cuboctahedron]. Ni1 has 4 Ta (2 at 2.55, 1 at 2.57 and 1 at 2.59 Å) and 8 Ni at 2.56 to 2.61 Å [cuboctahedron]. Ni2 has 8 Ni at 2.53 to 2.66 Å and 4 Ta (2 at 2.55, 1 at 2.56 and 1 at 2.58 Å) [anticuboctahedron]. Ni3 has 8 Ni at 2.53 to 2.61 Å and 4 Ta at 2.58 to 2.63 Å [cuboctahedron]. Ni4 has 8 Ni at 2.52 to 2.66 Å and 4 Ta (1 at 2.57, 1 at 2.58 and 2 at 2.60 Å) [anticuboctahedron]. The shortest Ta–Ta distance is 3.56 Å.", "Formation energy: −0.381 eV per atom, from bcc Ta (space group Im-3m) and ferromagnetic fcc Ni (space group Fm-3m).", "Magnetism: no moments. No lower state came from starting with parallel spins.", "Band gap (optB86b-vdW): none, so it is a metal. The density of states at the Fermi level, averaged over about 0.1 eV, is 0.49 per eV per atom."]}, "run_times": {"this_calculation": ["VASP, optB86b-vdW single point, 5 runs (16 atoms): from 2.3 min (24 k-points, spin-polarised, light settings) to 9.7 min (120 k-points, spin-polarised, light settings) on 32 vCPUs (AMD EPYC), summing to 28 min.", "The learned potential PET-OMat, finite-difference Hessian to precondition DFT's relaxation (16 atoms): 10 s on 4 vCPUs (AMD EPYC).", "VASP, optB86b-vdW relaxation (16 atoms, 108 k-points, 5 steps): 19 min on 32 vCPUs (AMD EPYC).", "VASP, optB86b-vdW single point with band energies (16 atoms, 270 k-points, bands at 184 k-points): 24 min on 32 vCPUs (AMD EPYC).", "Together these used 37 vCPU-hours."]}}